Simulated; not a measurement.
{"defect": "Al in place of Mo", "place": "in the electrode's outer plane at interface 1", "stack": "monoclinic HfO₂(010) between Mo(110) electrodes with 5.6 more O per nm²", "series": ["The electrode's outermost Mo site at interface 1, in a stack of monoclinic HfO₂(010) between Mo(110) electrodes with 5.6 more O per nm², by what takes it", "Al in place of Mo, in a stack of monoclinic HfO₂(010) between Mo(110) electrodes with 5.6 more O per nm², by its depth"], "model": "The clean cell has 255 atoms and an area of 107 Å², with sides of 10.6 and 10.2 Å. It repeats the electrode and the oxide with no vacuum, so it's a shorted capacitor with two interfaces, whose outer planes of metal are 21.5 Å apart. The electrode is 5 atomic planes of bcc Mo(110). It's strained by +2.5% and −1.0% in the plane, to fit the oxide, which has r²SCAN's lattice. The oxide has 6 O atoms beyond its formula for each interface. From interface 1 to 2, its planes of 8 cations have 14, 16, 16, 16, 16, 16, 16 and 14 O atoms before, between and after them. The learned potential PET-MAD annealed its faces from 2200 K, with springs that kept the electrode whole and the layers from mixing. r²SCAN took the lowest of 3 such stacks, tried 14 local disturbances on it (none of the last round lowered it by over 0.06 eV), and relaxed its atoms and period. It is one model, and a real interface has many structures.", "method": "Plane-wave PAW DFT, with waves that fade out about a cutoff of 510 eV and end at 561, a shifted 2×2×1 k-mesh and 0.2 eV of Gaussian smearing, extrapolated to none. The meta-GGA r²SCAN relaxed all the atoms. The screened hybrid HSE06, the meta-GGA LAK and the GGA PBEsol are single points on its structures. Each functional's last run had a search for lower electronic states, and a free spin unless a note says otherwise. A hybrid gives the oxide the widest gap of these, and is the least suited to the metal. The learned potential PET-MAD relaxed 11 starts at this site. r²SCAN relaxed 1 of the resulting forms. Before r²SCAN's lowest form was chosen, another learned potential relaxed 64 distortions of the best so far, and r²SCAN relaxed 1 of the new forms that it gave. The lattice is the clean stack's. Every formation energy includes r²SCAN's step to a 4×4×1 mesh, which is +0.02 eV. The oxide's band edges are its bulk's in the same functional, lined up by the potential at its inner atoms. The cell is neutral, so any charge on the defect comes from the electrodes, whose Fermi level sets it. Every value is for this cell's 9.4 × 10¹³ defects per cm², with no correction to a lone defect. Inside the oxide that density favours smaller charges, lowers a positive defect's levels and raises a negative one's. No value has vibrations or temperature.", "known_errors": "Against 10 measured barriers for electrons, in stacks with stoichiometric interfaces, HSE06 was 1.34 eV off on average (42% of their size), mostly too low. That failed our check, as it did no better between like cases than predicting no change. Against 8 measured barriers for electrons, in stacks with oxidised interfaces, HSE06 was 0.80 eV off on average (25% of their size), mostly too low. That failed our check, as it did no better between like cases than predicting no change. A defect's shift of the barrier had the measured sign in 9 of 9 cases in HSE06, as a median over sites, though 7 of those medians were under 0.1 eV. No formation energy or size of a shift was checked. Where this model's barriers differ from a real gate's, a defect inside the oxide can take another charge there, and its energy differs by about its charge times that. In r²SCAN, doubling the cell's area (at one k-point) lowered the formation energies of charged defects inside the oxide by 0.07 to 0.21 eV in HfO₂ (four cases, averaging 3.5% of their mean size) and by 0.4 to 0.5 eV in SiO₂ (three, 23%). It moved two in amorphous Al₂O₃ by −0.1 and +0.7 eV, the second of which had rebuilt the small cell's glass, and two at an interface by up to 0.06 eV. A harder search, from other random starts, agreed within 0.02 eV in 22 of 23 sampled cases, and lowered one O vacancy in a glass by 1.4 eV (23%). Both used only PET-MAD. Further starts from another learned potential lowered 5 of 50 cases by over 0.1 eV, by a median of 0.4 eV (19%) and up to 4.8, and the method says whether this case had those. No search annealed, so a lower form can still be missed, above all in a glass.", "conventions": "A formation energy exchanges atoms with fcc Al and bcc Mo. A solid element has its r²SCAN structure and no spin, and a hybrid's energy for a metal is a doubtful zero. Edges and peaks count from the Fermi level, and the near atoms' places from the defect, with z rising through the oxide from interface 1 to 2. The barrier runs from the Fermi level to the oxide's conduction edge. The bands' shift fades towards a far electrode because the two are shorted. The barrier's shift follows that of the bands back to the nearer interface, and a positive one raises the electrode's effective work function.", "the_site_in_the_clean_stack_in_r²SCAN": [{"atom": "Mo75", "bonds_angstrom": ["O 2.18", "O 2.22", "Mo 2.56", "Mo 2.64", "Mo 2.66", "Mo 2.68", "Mo 2.88", "Mo 3.07", "Mo 3.12", "Mo 3.14", "Mo 3.19"], "bader_charge": 0.45}], "formation_energy_eV": {"HSE06": -1.28, "LAK": -1.12, "r²SCAN": -1.16, "PBEsol": -1.03}, "electron_barrier_of_the_clean_interface_eV": {"HSE06": 1.72, "LAK": 1.47, "r²SCAN": 1.32, "PBEsol": 1.06}, "shift_of_that_barrier_eV": {"HSE06": -0.02, "LAK": -0.02, "r²SCAN": -0.02, "PBEsol": -0.02}, "agreement_of_the_functionals": {"formation_energy": "the same sign in all, with a spread of 0.25 eV, or 22% of its mean size", "shift_of_the_barrier": "within 0.02 eV of zero in all, with a spread of 0.00 eV"}, "relaxed_structure": {"r²SCAN": {"bonds_angstrom": {"Al256": {"O80": 1.88, "O76": 1.89, "Mo60": 2.67, "Mo57": 2.76, "Mo71": 2.97, "Mo59": 3.05, "Mo72": 3.17}}, "broken_bonds_angstrom": {"Mo67–O81": 3.15}, "largest_move_of_a_host_atom_angstrom": {"within 5 Å": 0.73, "beyond": 0.24}, "near_atoms_angstrom": {"Al256": [0.0, 0.0, 0.0], "O80": [0.57, 0.97, 1.51], "O76": [-0.97, -1.05, 1.23], "Mo60": [-1.15, 0.99, -2.19], "Mo74": [-0.05, -2.72, 0.07], "Mo68": [0.36, 2.71, -0.11], "Mo57": [1.33, -1.03, -2.19], "Mo63": [-2.8, -0.57, 0.11], "Mo71": [2.88, 0.71, -0.14], "O244": [1.23, -2.04, 1.77], "Mo59": [-1.39, -1.71, -2.1], "Hf88": [0.1, -0.54, 3.03], "O81": [-2.53, 0.96, 1.51], "Mo72": [-2.33, 2.14, -0.09], "Mo58": [1.58, 1.64, -2.21], "Mo70": [2.53, -1.94, 0.01], "Hf84": [1.79, 2.4, 2.62]}}}, "other_minima_without_the_electronic_search": {"r²SCAN": [{"eV_higher": 0.06, "bonded_to": "five Mo and two O"}]}, "electrons": {"HSE06": {"oxide_edges_nearest_the_defect_in_the_clean_stack_eV": {"valence": -3.96, "conduction": 1.72}, "bader_charges": {"Al256": 1.7, "O80": -1.51, "O76": -1.46, "Mo60": -0.24, "Mo57": -0.05, "Mo71": 0.02, "Mo59": 0.0}, "their_changes_from_the_clean_stack": {"O80": -0.16, "O76": -0.15, "Mo60": -0.3, "Mo57": -0.12, "Mo71": 0.0, "Mo59": -0.03}, "spin_on_the_near_atoms_muB": 0.0, "shift_of_the_oxide's_bands_eV_by_distance_from_that_interface": {"4 Å": 0.0, "8 Å": -0.01, "11 Å": -0.01, "14 Å": -0.01, "17 Å": 0.0}}, "LAK": {"oxide_edges_nearest_the_defect_in_the_clean_stack_eV": {"valence": -3.34, "conduction": 1.47}, "bader_charges": {"Al256": 1.6, "O80": -1.5, "O76": -1.45, "Mo60": -0.22, "Mo57": -0.01, "Mo71": 0.02, "Mo59": 0.02}, "their_changes_from_the_clean_stack": {"O80": -0.15, "O76": -0.14, "Mo60": -0.3, "Mo57": -0.09, "Mo71": 0.0, "Mo59": -0.03}, "spin_on_the_near_atoms_muB": 0.0, "shift_of_the_oxide's_bands_eV_by_distance_from_that_interface": {"4 Å": 0.0, "8 Å": -0.01, "11 Å": -0.01, "14 Å": -0.01, "17 Å": 0.0}}, "r²SCAN": {"oxide_edges_nearest_the_defect_in_the_clean_stack_eV": {"valence": -3.26, "conduction": 1.32}, "bader_charges": {"Al256": 1.68, "O80": -1.49, "O76": -1.44, "Mo60": -0.23, "Mo57": -0.04, "Mo71": 0.02, "Mo59": 0.0}, "their_changes_from_the_clean_stack": {"O80": -0.16, "O76": -0.16, "Mo60": -0.29, "Mo57": -0.1, "Mo71": 0.01, "Mo59": -0.03}, "spin_on_the_near_atoms_muB": 0.0, "shift_of_the_oxide's_bands_eV_by_distance_from_that_interface": {"4 Å": 0.0, "8 Å": -0.01, "11 Å": -0.01, "14 Å": -0.01, "17 Å": 0.0}}, "PBEsol": {"oxide_edges_nearest_the_defect_in_the_clean_stack_eV": {"valence": -2.92, "conduction": 1.06}, "bader_charges": {"Al256": 1.62, "O80": -1.44, "O76": -1.39, "Mo60": -0.19, "Mo57": -0.05, "Mo71": 0.02, "Mo59": -0.02}, "their_changes_from_the_clean_stack": {"O80": -0.17, "O76": -0.17, "Mo60": -0.23, "Mo57": -0.1, "Mo71": 0.01, "Mo59": -0.03}, "spin_on_the_near_atoms_muB": 0.0, "shift_of_the_oxide's_bands_eV_by_distance_from_that_interface": {"4 Å": 0.0, "8 Å": -0.01, "11 Å": -0.01, "14 Å": -0.01, "17 Å": 0.0}}}, "run_times": ["search of the defect's forms with the learned potential PET-MAD (255 atoms): 136 s on 16 vCPUs (Intel Xeon).", "relaxation with r²SCAN, 3 runs (255 atoms): 154 to 725 s each on 16 vCPUs (AMD EPYC).", "single point with r²SCAN, 4 runs (255 atoms): 282 to 1,642 s each on 32 vCPUs (AMD EPYC, Intel Xeon).", "relaxations with a learned potential, and not DFT (255 atoms): 15 s on one shared H100.", "single point with HSE06 (255 atoms): 253 s on one H100.", "single point with HSE06 (255 atoms): 280 s on one H200.", "single point with LAK, 2 runs (255 atoms): 1,455 to 1,968 s each on 32 vCPUs (AMD EPYC).", "single point with PBEsol, 2 runs (255 atoms): 464 to 977 s each on 32 vCPUs (AMD EPYC)."]}